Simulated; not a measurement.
{"formula": "C4H4Mo2N2O6", "space_group": "Pbca", "property": "electric field gradients and quadrupole couplings", "method": {"name": "r²SCAN+rVV10", "program": "dft", "known_error": "In our tests on 74 crystals, 83 quadrupole couplings of various elements lay typically 10% from the measured ones, and within 25% four times in five, though small ones can be far off."}, "notes": ["The gradients are for atoms at rest. Vzz is the tensor's principal value of largest size. A coupling is the size of eQVzz/h, for the isotope's tabulated quadrupole moment Q (Stone, IAEA, INDC(NDS)-0833, 2021). A site's number counts its element's sites in the structure's order.", "Our tests had no ²H, and no ¹⁴N in a molecule. Where water or a CH₃, NH₃ or NH₄ group turns, a measured coupling is an average, and can be far smaller.", "The remaining notes are on the crystal's structure and ground state.", "The gap in r²SCAN+rVV10 is typically 20 to 30% too narrow, by our tests."], "caution": "Some of these results are doubtful; see the notes after them.", "values": {"sites": {"Mo": {"Vzz_1e21_V_per_m2": 6.76, "asymmetry": 0.71, "isotope": "95Mo", "quadrupole_coupling_size_MHz": 3.6, "highest_NQR_line_MHz": 0.999}, "C1": {"Vzz_1e21_V_per_m2": 3.13, "asymmetry": 0.77}, "C2": {"Vzz_1e21_V_per_m2": 3.11, "asymmetry": 0.78}, "O1": {"Vzz_1e21_V_per_m2": 3.61, "asymmetry": 0.99, "isotope": "17O", "quadrupole_coupling_size_MHz": 2.23, "highest_NQR_line_MHz": 0.592}, "O2": {"Vzz_1e21_V_per_m2": -2.81, "asymmetry": 0.46, "isotope": "17O", "quadrupole_coupling_size_MHz": 1.74, "highest_NQR_line_MHz": 0.502}, "O3": {"Vzz_1e21_V_per_m2": 6.28, "asymmetry": 0.18, "isotope": "17O", "quadrupole_coupling_size_MHz": 3.89, "highest_NQR_line_MHz": 1.16}, "N": {"Vzz_1e21_V_per_m2": -8.29, "asymmetry": 0.43, "Vzz_axis": "at 59° to its shortest bond (to C)", "isotope": "14N", "quadrupole_coupling_size_MHz": 4.1, "highest_NQR_line_MHz": 3.52}, "H1": {"Vzz_1e21_V_per_m2": 2.8, "asymmetry": 0.08, "isotope": "2H", "quadrupole_coupling_size_MHz": 0.194, "highest_NQR_line_MHz": 0.149}, "H2": {"Vzz_1e21_V_per_m2": 2.84, "asymmetry": 0.08, "isotope": "2H", "quadrupole_coupling_size_MHz": 0.196, "highest_NQR_line_MHz": 0.151}}}, "structure": {"cell": {"a": 7.395, "b": 13.914, "c": 7.64}, "sites": [["Mo", "8c", 0.0527, 0.2265, 0.034], ["C", "8c", 0.0905, 0.5518, 0.8813], ["C", "8c", 0.1216, 0.0459, 0.4011], ["O", "8c", 0.0436, 0.2473, 0.2629], ["O", "8c", 0.0556, 0.1049, 0.0187], ["O", "8c", 0.2052, 0.7454, 0.4999], ["N", "8c", 0.0306, 0.0974, 0.5192], ["H", "8c", 0.1633, 0.594, 0.7852], ["H", "8c", 0.2211, 0.0831, 0.3224]], "relaxed_in": "r²SCAN+rVV10", "starting_structure": "a measured one from the Crystallography Open Database"}, "ground_state": {"method": "r²SCAN+rVV10", "program": "dft", "energy_above_hull_meV_per_atom": 180, "magnetic_order": "none"}, "notes_on_the_results": {"notes": ["By Löwdin's projections, N's p orbital along the axis of Vzz holds 1.56 electrons, and the two across it 1.16 each on average. These counts move charge from anions to cations, so they compare only between sites with like neighbours, and to about 0.03 electron. In our tests such counts followed large changes of a gradient, but not always those of about 10%.", "Where the asymmetry is near 1, Vzz's sign and axis say little."]}, "run_times": {"this_property": ["r²SCAN+rVV10 single point with electric field gradients (72 atoms, 48 k-points): 27 s on 16 vCPUs (AMD EPYC).", "r²SCAN+rVV10 single point (72 atoms, 48 k-points): 41 s on 16 vCPUs (AMD EPYC).", "Together these used 18 vCPU-minutes."]}}